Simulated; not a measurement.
{"formula": "CaMn3(CO3)4", "space_group": "R32", "property": "phonon spectrum", "method": {"name": "harmonic phonons by finite displacements in r²SCAN+U", "program": "Our DFT code for the forces and phonopy 4.13 for the interpolation, with our own scripts for the force constants and sums", "known_error": "In our tests of r²SCAN, 11 of 136 crystals with a measured structure had an imaginary mode, and in 7 crystals whose lowest mode was at 20i to 73i cm⁻¹, VASP's lay within 9 cm⁻¹ of it."}, "notes": ["The force constants are from frozen waves at 6 distinct wavevectors, on a superlattice that is at least 12 Å across.", "Its magnetic state has less symmetry than its space group, as has any distortion that comes with it, which can split modes, and where it makes two kinds of one named point, the softer is listed.", "The LO–TO splitting is from Born charges and ε∞ found by perturbation theory in our DFT code with PBEsol+U, on the crystal as relaxed in PBEsol+U, with a U of 3.9 eV on Mn, so the longitudinal modes and the highest frequency are less sure than the rest.", "The optical frequencies at Γ are without the shift of the longitudinal modes.", "The zone's boundary is listed only where a wave doubles the cell.", "The dispersion's lines are in the reciprocal axes of the conventional cell, and run from Γ up to the wave that doubles the primitive cell. A point with * is interpolated, which is least sure for the lowest branches, and can make a real mode imaginary. At ζ = 0 the longitudinal modes have their shift for that direction. A mode with * that lies below the lowest calculated one may be the interpolation's own error. The moments make some equivalent directions unlike. Each line is only one of those, and its indices don't say which.", "A negative frequency is an imaginary one.", "Wavevectors q are in the reciprocal axes of the conventional cell. After ≡ comes the shortest equivalent one.", "The remaining notes are on the crystal's structure and ground state.", "In our tests on oxides of divalent Mn or Ni, the gap in r²SCAN with a U was mostly too narrow, by up to 1.8 eV.", "r²SCAN+U can choose the wrong magnetic order, or give one to a crystal that really has none."], "caution": "Some of these results are doubtful; see the notes after them.", "structure": {"cell": {"a": 9.734, "c": 8.09}, "sites": [["Ca", "3a", 0, 0, 0], ["Mn", "9d", 0.534, 0, 0], ["C", "3b", 0, 0, 0.5], ["C", "9e", 0.4629, 0, 0.5], ["O", "9e", 0.5949, 0, 0.5], ["O", "9e", 0.868, 0, 0.5], ["O", "18f", -0.0008, 0.2003, 0.8244]], "relaxed_in": "r²SCAN+U (U = 1.7 eV on Mn)", "starting_structure": "a calculated one from the Alexandria database"}, "values": {"has_imaginary_modes": true, "most_imaginary_frequency_cm-1": -56, "most_imaginary_at": "q = (0, 1/2, 1) ≡ (1/2, 1/2, 0)", "highest_frequency_cm-1": 1583, "optical_frequencies_at_gamma_cm-1": [-29, 84, 84, 106, 106, 111, 119, 141, 142, 146, 151, 175, 175, 185, 185, 185, 210, 210, 237, 239, 239, 255, 278, 278, 293, 307, 307, 307, 322, 322, 334, 334, 366, 689, 689, 703, 709, 709, 713, 728, 728, 842, 852, 852, 852, 1099, 1101, 1101, 1110, 1423, 1423, 1446, 1446, 1449, 1463, 1473, 1473], "highest_longitudinal_frequency_at_gamma_cm-1": 1577, "frequencies_at_zone_boundary_cm-1": {"q = (0, 1/2, 1) ≡ (1/2, 1/2, 0)": [-56, 67, 98, 98, 113, 125, 126, 143, 145, 149, 162, 164, 170, 175, 183, 191, 202, 207, 207, 217, 225, 228, 239, 247, 252, 255, 271, 273, 294, 295, 301, 315, 320, 333, 339, 370, 692, 692, 697, 706, 709, 722, 723, 726, 844, 850, 853, 855, 1100, 1103, 1103, 1110, 1413, 1416, 1423, 1444, 1465, 1489, 1496, 1583], "q = (1/2, 0, 1/2)": [39, 69, 84, 87, 92, 99, 107, 132, 143, 146, 149, 156, 160, 176, 177, 179, 186, 196, 206, 213, 213, 228, 238, 243, 255, 268, 271, 287, 290, 304, 306, 319, 323, 344, 356, 363, 690, 694, 698, 706, 710, 718, 724, 728, 848, 849, 853, 854, 1099, 1102, 1104, 1110, 1432, 1437, 1440, 1447, 1456, 1468, 1492, 1528], "q = (0, 0, 3/2) ≡ (0, 1, 1/2)": [66, 66, 115, 117, 121, 121, 136, 136, 144, 144, 155, 171, 171, 173, 194, 195, 195, 205, 205, 224, 236, 236, 246, 248, 255, 255, 268, 286, 286, 295, 301, 306, 306, 348, 348, 355, 691, 691, 692, 711, 711, 718, 726, 726, 846, 846, 850, 855, 1100, 1104, 1104, 1111, 1402, 1408, 1408, 1437, 1437, 1526, 1550, 1550]}, "dispersion_cm-1": {"(ζ, 0, 0)": {"ζ = 0": [-29, 0, 0, 0, 84, 86, 106, 106, 111, 119, 141, 146, 146, 151, 175, 179, 185, 185, 185, 210, 232, 237, 239, 254, 255, 278, 284, 293, 307, 307, 310, 322, 334, 334, 366, 376, 689, 689, 703, 709, 709, 713, 728, 729, 842, 852, 852, 852, 1099, 1101, 1101, 1111, 1423, 1445, 1446, 1449, 1463, 1464, 1473, 1577], "ζ = 3/4*": [-59, 84, 93, 106, 107, 119, 123, 125, 146, 155, 163, 170, 175, 178, 185, 191, 194, 199, 210, 215, 224, 227, 233, 240, 253, 258, 266, 280, 290, 299, 307, 313, 318, 327, 353, 370, 688, 693, 695, 708, 712, 719, 725, 728, 844, 850, 851, 856, 1099, 1102, 1105, 1110, 1412, 1418, 1427, 1432, 1453, 1497, 1510, 1576], "ζ = 1*": [-65, 99, 100, 107, 108, 119, 122, 127, 148, 152, 158, 174, 180, 184, 186, 190, 201, 201, 212, 212, 223, 230, 232, 233, 250, 260, 260, 285, 292, 295, 306, 313, 314, 321, 363, 367, 686, 693, 694, 709, 713, 717, 726, 728, 844, 850, 851, 858, 1099, 1103, 1104, 1111, 1408, 1418, 1421, 1431, 1450, 1504, 1517, 1573], "ζ = 3/2": [-56, 67, 98, 98, 113, 125, 126, 143, 145, 149, 162, 164, 170, 175, 183, 191, 202, 207, 207, 217, 225, 228, 239, 247, 252, 255, 271, 273, 294, 295, 301, 315, 320, 333, 339, 370, 692, 692, 697, 706, 709, 722, 723, 726, 844, 850, 853, 855, 1100, 1103, 1103, 1110, 1413, 1416, 1423, 1444, 1465, 1489, 1496, 1583]}, "(ζ, ζ, 0)": {"ζ = 0": [-29, 0, 0, 0, 84, 86, 106, 106, 111, 119, 141, 146, 146, 151, 175, 179, 185, 185, 185, 210, 232, 237, 239, 254, 255, 278, 284, 293, 307, 307, 310, 322, 334, 334, 366, 376, 689, 689, 703, 709, 709, 713, 728, 729, 842, 852, 852, 852, 1099, 1101, 1101, 1111, 1423, 1445, 1446, 1449, 1463, 1464, 1473, 1577], "ζ = 1/3*": [-49, 56, 80, 98, 107, 116, 130, 137, 138, 149, 154, 159, 162, 170, 182, 183, 197, 201, 205, 214, 222, 228, 238, 249, 251, 260, 278, 280, 295, 296, 303, 323, 324, 335, 340, 370, 691, 694, 697, 707, 708, 720, 724, 726, 843, 850, 853, 854, 1098, 1102, 1105, 1110, 1419, 1421, 1427, 1445, 1465, 1486, 1489, 1581], "ζ = 1/2": [-56, 67, 98, 98, 113, 125, 126, 143, 145, 149, 162, 164, 170, 175, 183, 191, 202, 207, 207, 217, 225, 228, 239, 247, 252, 255, 271, 273, 294, 295, 301, 315, 320, 333, 339, 370, 692, 692, 697, 706, 709, 722, 723, 726, 844, 850, 853, 855, 1100, 1103, 1103, 1110, 1413, 1416, 1423, 1444, 1465, 1489, 1496, 1583]}, "(0, 0, ζ)": {"ζ = 0": [0, 0, 0, 32, 84, 84, 106, 106, 119, 119, 141, 142, 150, 164, 175, 175, 185, 185, 188, 210, 210, 237, 239, 239, 263, 278, 278, 300, 307, 307, 322, 322, 334, 334, 366, 383, 689, 689, 703, 709, 709, 713, 728, 728, 850, 852, 852, 859, 1099, 1101, 1101, 1111, 1423, 1423, 1446, 1446, 1451, 1463, 1473, 1473], "ζ = 3/4*": [-42, 88, 91, 92, 112, 114, 118, 124, 146, 147, 158, 162, 174, 181, 183, 184, 190, 198, 201, 202, 209, 227, 232, 232, 256, 262, 267, 279, 283, 303, 312, 317, 323, 334, 367, 369, 685, 693, 696, 709, 712, 717, 726, 730, 845, 850, 852, 859, 1099, 1103, 1103, 1110, 1415, 1417, 1433, 1441, 1453, 1478, 1500, 1557], "ζ = 1*": [-65, 99, 100, 107, 108, 119, 122, 127, 148, 152, 158, 174, 180, 184, 186, 190, 201, 201, 212, 212, 223, 230, 232, 233, 250, 260, 260, 285, 292, 295, 306, 313, 314, 321, 363, 367, 686, 693, 694, 709, 713, 717, 726, 728, 844, 850, 851, 858, 1099, 1103, 1104, 1111, 1408, 1418, 1421, 1431, 1450, 1504, 1517, 1573], "ζ = 3/2": [66, 66, 115, 117, 121, 121, 136, 136, 144, 144, 155, 171, 171, 173, 194, 195, 195, 205, 205, 224, 236, 236, 246, 248, 255, 255, 268, 286, 286, 295, 301, 306, 306, 348, 348, 355, 691, 691, 692, 711, 711, 718, 726, 726, 846, 846, 850, 855, 1100, 1104, 1104, 1111, 1402, 1408, 1408, 1437, 1437, 1526, 1550, 1550]}}, "density_of_states": {"bin_width_cm-1": 100, "percent_of_modes": [5, 23, 20, 11, 0, 0, 5, 8, 7, 0, 2, 5, 0, 0, 11, 3], "percent_imaginary": 0.8}, "mean_frequency_cm-1": null, "zero_point_energy_meV_per_atom": null, "vibrational_entropy_J_per_K_mol_atoms": null, "isochoric_heat_capacity_J_per_K_mol_atoms": null}, "ground_state": {"method": "r²SCAN+U", "program": "our DFT code", "energy_above_hull_meV_per_atom": 15, "magnetic_order": "antiferromagnetic"}, "notes_on_the_results": {"notes": ["There are imaginary modes at 3 of the 6 wavevectors that were calculated. The lowest calculated mode is 56i cm⁻¹ at q = (0, 1/2, 1) ≡ (1/2, 1/2, 0). It has 85% of its kinetic energy on O. O moves furthest. So the crystal would distort at 0 K, unless zero-point motion prevents it. Heat can make such a structure stable, which harmonic phonons can't show.", "The sums over the modes don't count as values, since they need every mode to be real. With every imaginary mode, which is 0.8% of all, taken as a real one of the same size, the sums over the zone give a mean frequency of 544 cm⁻¹, a zero-point energy of 101.2 meV per atom, and at 298 K an entropy of 18.0 and a heat capacity of 15.8 J/(K·mol of atoms). The lowest gap in the spectrum runs from 383 to 685 cm⁻¹.", "The forces are those of its calculated antiferromagnetic order at 0 K."]}, "run_times": {"this_property": ["Our DFT code, r²SCAN+U single point, 282 runs (spin-polarised): from 16 s (40 atoms, 32 k-points) to 73 s (80 atoms, 16 k-points) on 16 vCPUs (AMD EPYC), summing to 2.6 h.", "Our DFT code, PBEsol+U single point (40 atoms, 20 k-points, spin-polarised): 23 s on 4 vCPUs (AMD EPYC).", "Our DFT code, PBEsol+U single point (40 atoms, 108 k-points, spin-polarised): 38 s on 16 vCPUs (AMD EPYC).", "Our DFT code, PBEsol+U relaxation (40 atoms, 20 k-points, spin-polarised, 5 steps): 20 s on 16 vCPUs (AMD EPYC).", "Our DFT code, PBEsol+U single point with band energies, 3 runs (40 atoms, 108 k-points, spin-polarised): from 72 s (bands at 20 k-points) to 1.7 min (bands at 79 k-points) on 16 vCPUs (AMD EPYC), summing to 4.3 min.", "Our DFT code, PBEsol+U DFPT permittivity and Born charges with their ground state (40 atoms, 20 k-points, further k-points of its own for the field's response, spin-polarised): 96 s on 16 vCPUs (AMD EPYC).", "phonopy, phonon spectrum and thermal properties from given force constants (20 atoms): 6 s on 4 vCPUs (AMD EPYC).", "phonopy, phonon density of states from given force constants (20 atoms): 4 s on 4 vCPUs (AMD EPYC).", "phonopy, phonon dispersion from given force constants (20 atoms): 1 s on 4 vCPUs (AMD EPYC).", "Together these used 43 vCPU-hours."]}}